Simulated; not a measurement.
{"formula": "BaSrAuAs", "space_group": "F-43m", "property": "surface energy and band edges", "of": {"face": "(3 3 1)", "terminations": ["Ba, with As at 0.45 Å beneath it as cut", "Au, with Sr at 0.44 Å beneath it as cut"]}, "method": {"name": "r²SCAN+rVV10 on a slab", "program": "dft"}, "notes": ["The cut breaks 7.6 Ba–Au (3.36 Å), 4.6 Ba–As (3.36 Å), 4.6 Sr–As (3.36 Å) and 4.6 Sr–Au (3.36 Å) bonds per nm², for the two new faces together.", "The slab's two sides differ, so its energy and stress are their means, and any pair of numbers is in the order of the terminations.", "The slab is bare and stoichiometric. A learned potential (PET-OMat) chose its cut.", "The values leave out spin–orbit coupling."], "caution": "Some of these results are doubtful; see the notes after them.", "structure": {"cell": {"a": 7.752}, "sites": [["Ba", "4a", 0, 0, 0], ["Sr", "4b", 0.5, 0.5, 0.5], ["Au", "4c", 0.25, 0.25, 0.25], ["As", "4d", 0.75, 0.75, 0.75]], "relaxed_in": "r²SCAN+rVV10", "starting_structure": "a calculated one from the Alexandria database", "slab": {"atoms": 40, "thickness_A": 17.8, "surface_cell": {"a": 5.48, "b": 12.26, "gamma": 77.1}}}, "values": {"mean_surface_energy_J_per_m2": null, "ionisation_energy_eV": null, "electron_affinity_eV": null}, "ground_state": {"method": "r²SCAN+rVV10", "program": "dft", "energy_above_hull_meV_per_atom": 44, "magnetic_order": "none"}, "notes_on_the_results": {"notes": ["As cut, the slab has an electric field inside, from a polar cut or from charge that passes between its sides, and it wasn't relaxed. Another termination of this face needn't have one. Such a field tilts a slab's levels, and makes its energy depend on its thickness. So its figures are unreliable, and none is given as a value.", "The remaining notes are on the crystal's structure and ground state.", "At its size, the gap in r²SCAN+rVV10 is typically 20 to 40% too narrow, by our tests, and can be under half the real one."], "on_the_method": {"known_error": "None applies, since it gives no value."}}, "run_times": {"this_property": ["The learned potential PET-OMat, first guess at the structure, which DFT may not use (4 atoms): 11 s on 4 vCPUs (Intel Xeon).", "The learned potential PET-OMat, screening and relaxations of candidate slabs, 3 runs (at most 128 atoms): from 24 s (1 face) to 98 s (9 faces) on 16 vCPUs, summing to 2.8 min.", "r²SCAN+rVV10 relaxation in a fixed cell, 6 runs (cell with vacuum): from 22 s (32 atoms, 15 k-points, 4 steps) to 2.1 min (80 atoms, 6 k-points, 4 steps) on 16 vCPUs, summing to 5.7 min.", "r²SCAN+rVV10 single point, 15 runs: from 11 s (8 atoms, 171 k-points) to 2.0 min (40 atoms, 50 k-points, cell with vacuum) on 16 vCPUs, summing to 12 min.", "r²SCAN+rVV10 single point, 7 runs: from 10 s (4 atoms, 288 k-points) to 30 s (4 atoms, 1,500 k-points) on 4 vCPUs (AMD EPYC), summing to 2.3 min.", "r²SCAN+rVV10 single point with band energies, 3 runs (cell with vacuum): from 60 s (32 atoms, 24 k-points, bands at 22 k-points) to 4.7 min (80 atoms, 9 k-points, bands at 14 k-points) on 16 vCPUs, summing to 7.0 min.", "r²SCAN+rVV10 single point with band energies, 2 runs (4 atoms, bands at 1 k-point): 5 s (5×5×5 k-mesh) and 6 s (6×6×6 k-mesh) on 4 vCPUs (AMD EPYC).", "HSE06 single point with band energies (4 atoms, 5×5×5 k-mesh, bands at 3 k-points): 20 s on 16 vCPUs (AMD EPYC).", "HSE06 single point, 3 runs (cell with vacuum): from 41 s (24 atoms, 9 k-points) to 4.2 min (56 atoms, 4 k-points) on 16 vCPUs, summing to 7.5 min.", "Together these used 9.6 vCPU-hours.", "These runs were for 5 cuts of its faces together."]}}